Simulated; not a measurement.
{"formula": "Tl3Bi2ScS6", "space_group": "C2/m", "property": "Bader charges", "method": {"name": "r²SCAN+rVV10, with Bader's analysis of the density", "program": "our DFT code", "known_error": "In our tests on over 100 crystals, our DFT code's and VASP's mean charges of an element differed by 0.01 e in the median, and by about 0.3 e at most, in perchlorates, where our DFT code's match a calculation with all the electrons."}, "notes": ["A Bader charge is not an oxidation state: in a salt it's usually smaller, and in an alloy it also counts how the atoms share the space.", "Our own script averages the atoms' charges, and gives any maximum of the density on a bond between two like atoms of a non-metal or metalloid to those atoms.", "The values leave out spin–orbit coupling.", "The remaining notes are on the crystal's structure and ground state.", "Without spin–orbit coupling, the gap in r²SCAN+rVV10 of a compound of Pb, Bi or Po can be far wider than the real one, as it is in PbTe and Bi₂Te₃.", "With spin–orbit coupling a gap in r²SCAN+rVV10 is usually too narrow, so it needn't be nearer the real one than the gap without."], "structure": {"cell": {"a": 6.933, "b": 11.977, "c": 7.717, "beta": 107.32}, "sites": [["Tl", "2a", 0, 0, 0], ["Tl", "4g", 0, 0.3299, 0], ["Bi", "4h", 0, 0.1666, 0.5], ["Sc", "2d", 0, 0.5, 0.5], ["S", "4i", 0.2568, 0, 0.7062], ["S", "8j", 0.2227, 0.3439, 0.7012]], "relaxed_in": "r²SCAN+rVV10", "starting_structure": "a calculated one from the Alexandria database"}, "values": {"mean_charges_e": {"Tl": 0.61, "Bi": 1.37, "Sc": 1.87, "S": -1.07}, "mean_basin_volumes_Å3": {"Tl": 29.0, "Bi": 21.6, "Sc": 10.5, "S": 27.5}}, "ground_state": {"method": "r²SCAN+rVV10", "program": "our DFT code", "energy_above_hull_meV_per_atom": 4, "magnetic_order": "none"}, "run_times": {"this_property": ["Our DFT code, r²SCAN+rVV10 single point with Bader charges (12 atoms, 160 k-points): 8 s on 16 vCPUs (AMD EPYC)."]}}